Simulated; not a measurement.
{"formula": "C6H2Cl4", "space_group": "P2_1/c", "property": "electric field gradients and quadrupole couplings", "method": {"name": "r²SCAN+rVV10", "program": "dft", "known_error": "In our tests on 74 crystals, 83 quadrupole couplings of various elements lay typically 10% from the measured ones, and within 25% four times in five, though small ones can be far off."}, "notes": ["The gradients are for atoms at rest. Vzz is the tensor's principal value of largest size. A coupling is the size of eQVzz/h, for the isotope's tabulated quadrupole moment Q (Stone, IAEA, INDC(NDS)-0833, 2021). A site's number counts its element's sites in the structure's order.", "Our tests had no ²H. Where water or a CH₃, NH₃ or NH₄ group turns, a measured coupling is an average, and can be far smaller.", "The remaining notes are on the crystal's structure and ground state.", "In a crystal of molecules, the gap in r²SCAN+rVV10 was typically 35 to 45% narrower than by G₀W₀ in our tests."], "caution": "Some of these results are doubtful; see the notes after them.", "values": {"sites": {"C1": {"Vzz_1e21_V_per_m2": -2.76, "asymmetry": 0.92}, "C2": {"Vzz_1e21_V_per_m2": 2.19, "asymmetry": 0.39}, "C3": {"Vzz_1e21_V_per_m2": -2.75, "asymmetry": 0.91}, "H": {"Vzz_1e21_V_per_m2": 2.81, "asymmetry": 0.08, "isotope": "2H", "quadrupole_coupling_size_MHz": 0.194, "highest_NQR_line_MHz": 0.15}, "Cl1": {"Vzz_1e21_V_per_m2": 36.6, "asymmetry": 0.12, "Vzz_axis": "towards a neighbouring C", "isotope": "35Cl", "quadrupole_coupling_size_MHz": 72.3, "highest_NQR_line_MHz": 36.2}, "Cl2": {"Vzz_1e21_V_per_m2": 36.5, "asymmetry": 0.13, "Vzz_axis": "towards a neighbouring C", "isotope": "35Cl", "quadrupole_coupling_size_MHz": 72.1, "highest_NQR_line_MHz": 36.2}}}, "structure": {"cell": {"a": 3.723, "b": 10.341, "c": 9.65, "beta": 102.61}, "sites": [["C", "4e", 0.0088, 0.1285, 0.0432], ["C", "4e", 0.1897, 0.5938, 0.5908], ["C", "4e", 0.1986, 0.0343, 0.1344], ["H", "4e", 0.3375, 0.6667, 0.6613], ["Cl", "4e", 0.0179, 0.2117, 0.5936], ["Cl", "4e", 0.4457, 0.0742, 0.3012]], "relaxed_in": "r²SCAN+rVV10", "starting_structure": "a measured one, of the deuterated compound, from the Crystallography Open Database"}, "ground_state": {"method": "r²SCAN+rVV10", "program": "dft", "energy_above_hull_meV_per_atom": 159, "magnetic_order": "none"}, "notes_on_the_results": {"notes": ["By Löwdin's projections, Cl1's p orbital along the axis of Vzz holds 1.25 electrons, and the two across it 1.93 each on average; Cl2's p orbital along the axis of Vzz holds 1.25 electrons, and the two across it 1.93 each on average. These counts move charge from anions to cations, so they compare only between sites with like neighbours, and to about 0.03 electron. In our tests such counts followed large changes of a gradient, but not always those of about 10%.", "Where the asymmetry is near 1, Vzz's sign and axis say little.", "The remaining notes are on the crystal's structure and ground state.", "Its volume ends 6% smaller than in the measured structure from which it began. The calculation leaves out thermal and zero-point expansion."]}, "run_times": {"this_property": ["r²SCAN+rVV10 single point with electric field gradients (24 atoms, 120 k-points): 10 s on 16 vCPUs (AMD EPYC).", "r²SCAN+rVV10 single point (24 atoms, 120 k-points): 11 s on 16 vCPUs (AMD EPYC).", "Together these used 5.6 vCPU-minutes."]}}